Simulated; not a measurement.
{"formula": "NaH5P2O6", "space_group": "Cc", "property": "Bader charges", "method": {"name": "r²SCAN, with Bader's analysis of the density", "program": "our DFT code", "known_error": "In our tests on over 100 crystals, our DFT code's and VASP's mean charges of an element differed by 0.01 e in the median, and by about 0.3 e at most, in perchlorates, where our DFT code's match a calculation with all the electrons."}, "notes": ["Sites are numbered by element in the order of the structure's list, and are given only where an element's atoms differ by 0.05 e or more.", "A Bader charge is not an oxidation state: in a salt it's usually smaller, and in an alloy it also counts how the atoms share the space.", "Our own script averages the atoms' charges, and gives any maximum of the density on a bond between two like atoms of a non-metal or metalloid to those atoms.", "The remaining notes are on the crystal's structure and ground state.", "The gap in r²SCAN is typically 20 to 30% too narrow, by our tests."], "structure": {"cell": {"a": 10.233, "b": 5.887, "c": 9.473, "beta": 90.87}, "sites": [["Na", "4a", 0, 0.0253, 0], ["H", "4a", 0.0168, 0.33, 0.7182], ["H", "4a", 0.1657, 0.5068, 0.9435], ["H", "4a", 0.1743, 0.1444, 0.2662], ["H", "4a", 0.3325, 0.0121, 0.0474], ["H", "4a", 0.3427, 0.3218, 0.7622], ["P", "4a", 0.1728, 0.503, 0.0905], ["P", "4a", 0.3373, -0.0054, 0.401], ["O", "4a", 0.0687, 0.3092, 0.6288], ["O", "4a", 0.1309, 0.2715, 0.1417], ["O", "4a", 0.1928, 0.0428, 0.3543], ["O", "4a", 0.3091, 0.4213, 0.6335], ["O", "4a", 0.3735, 0.2534, 0.8613], ["O", "4a", 0.4321, 0.1703, 0.352]], "relaxed_in": "r²SCAN", "starting_structure": "a calculated one from the Materials Project"}, "values": {"mean_charges_e": {"Na": 0.9, "H": 0.17, "P": 3.67, "O": -1.52}, "charges_of_unlike_sites_e": {"H1": 0.68, "H2": -0.59, "H3": 0.68, "H4": -0.58, "H5": 0.68, "O1": -1.49, "O2": -1.54, "O3": -1.5, "O4": -1.54, "O5": -1.51, "O6": -1.54}, "mean_basin_volumes_Å3": {"Na": 8.5, "H": 4.4, "P": 3.6, "O": 17.5}}, "ground_state": {"method": "r²SCAN", "program": "our DFT code", "energy_above_hull_meV_per_atom": 7, "magnetic_order": "none"}, "run_times": {"this_property": ["Our DFT code, r²SCAN single point with Bader charges (28 atoms, 128 k-points): 15 s on 16 vCPUs (AMD EPYC)."]}}